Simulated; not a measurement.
{"host": "amorphous Ru₅₀Zr₅₀", "what": "The cells of an amorphous conductor, as hosts for diffusing guests.", "lab_check": "Only four hosts' densities were compared with measured ones, and with no pass mark. The main method's was 3% under that of Ta–Si–N (from Pokela et al.'s atomic density, 1991), 7% over that of Ni–P (Ogi et al., 2002), 0.2% under that of CuZr (as quoted in arXiv:2508.11989), and 3% under that of Pd₄Si (as quoted by Rodríguez et al., 2022).", "method": "Plane-wave PAW r²SCAN, with a Gaussian smearing of 0.1 eV. The lattices and values are on a shifted 2×2×2 mesh, and the atoms were last relaxed at the one k-point (¼, ¼, ¼). PBEsol's and RPBE's densities only scale those cells to the same pressure. The states at the Fermi level are a mean over 0.5 eV, of both spins. Neighbours lie within 0.45 Å of the sum of the two covalent radii.", "cells": "3 periodic cells with no surface, chosen from four or five for a low energy and no strong Bragg peak, though so small a cell can be partly ordered or demixed. Learned potentials quenched them from the melt (NEP89, under 1 GPa, at about 7 and 30 K/ps; PET-MAD-S 1.6 at about 50 K/ps). The learned PET-MAD-S 1.6 annealed each briefly and kept whichever of 570 or more local disturbances, swaps of unlike atoms among them, lowered it, and r²SCAN relaxed it to about zero stress. Such a glass can still settle further, and a deposited film can be more porous, less pure or crystalline.", "atoms_in_a_cell": {"Ru": 50, "Zr": 50}, "in_r²SCAN_without_spin": {"density_g_cm3": 8.82, "one_cell's_rough_bulk_modulus_GPa": 170, "states_at_the_Fermi_level_per_eV_and_atom": 0.71}, "density_g_cm3": {"r²SCAN": 8.82, "PBEsol": 9.03, "RPBE": 8.55}, "neighbours_in_r²SCAN": {"Ru around Ru": {"count": 4.16, "mean_Å": 2.94}, "Zr around Ru": {"count": 7.17, "mean_Å": 2.89}, "Ru around Zr": {"count": 7.17, "mean_Å": 2.89}, "Zr around Zr": {"count": 7.27, "mean_Å": 3.38}}, "cells_in_r²SCAN_Å": [{"lattice": [[11.994, 0.03, 0.087], [0.037, 12.541, 0.152], [0.089, 0.156, 12.024]], "atoms": "Ru 10.35 12.40 11.21; Ru 2.42 1.38 5.96; Ru 1.47 11.23 7.32; Ru 0.56 2.37 10.55; Ru 9.92 4.91 10.41; Ru 3.01 6.87 9.89; Ru 11.83 4.57 8.40; Ru 0.44 8.71 7.53; Ru 8.32 5.11 2.85; Ru 7.04 9.69 3.89; Ru 3.19 4.95 0.22; Ru 7.95 7.61 0.92; Ru 9.54 9.38 8.16; Ru 0.10 3.51 1.18; Ru 7.85 7.14 8.11; Ru 3.74 7.14 2.10; Ru 9.71 0.33 1.86; Ru 3.15 8.32 6.90; Ru 6.65 8.98 10.85; Ru 6.83 5.85 10.10; Ru 8.42 1.00 9.56; Ru 6.84 9.55 7.85; Ru 4.90 11.62 3.56; Ru 3.99 9.42 11.68; Ru 11.77 0.24 3.70; Ru 8.85 8.50 5.75; Ru 3.89 1.96 3.30; Ru 2.44 12.47 2.09; Ru 0.66 7.67 2.60; Ru 1.53 9.19 4.94; Ru 6.36 12.40 7.83; Ru 4.06 5.63 7.18; Ru 11.07 5.10 3.69; Ru 4.38 9.15 4.27; Ru 7.89 0.60 12.03; Ru 5.87 5.41 4.71; Ru 9.62 10.84 3.85; Ru 5.55 3.23 11.82; Ru 5.04 10.70 9.49; Ru 1.11 10.66 11.86; Ru 9.07 4.39 7.61; Ru 6.15 11.51 11.73; Ru 10.77 8.49 0.61; Ru 9.28 0.82 4.84; Ru 4.96 2.57 7.59; Ru 7.65 2.43 1.59; Ru 11.93 7.17 10.18; Ru 10.34 12.08 8.26; Ru 3.11 1.97 10.06; Ru 1.47 4.75 5.47; Zr 5.15 7.80 8.85; Zr 1.60 7.83 12.08; Zr 6.17 7.88 5.89; Zr 5.68 1.09 10.01; Zr 0.66 12.51 9.64; Zr 5.13 6.98 11.90; Zr 1.25 2.39 3.65; Zr 8.70 5.88 5.30; Zr 10.04 2.74 3.01; Zr 1.58 6.37 7.73; Zr 2.64 2.47 0.65; Zr 3.91 3.67 5.28; Zr 10.70 5.89 1.05; Zr 0.11 0.51 0.78; Zr 6.46 4.79 7.24; Zr 8.10 10.99 9.72; Zr 9.02 10.37 0.83; Zr 11.71 0.67 6.36; Zr 10.01 2.78 11.92; Zr 9.08 7.65 10.63; Zr 3.31 12.04 11.64; Zr 3.19 6.84 4.71; Zr 6.41 7.07 2.90; Zr 11.83 10.28 2.65; Zr 5.21 0.86 1.41; Zr 11.10 10.20 5.95; Zr 7.72 4.99 0.42; Zr 10.42 6.90 7.90; Zr 7.52 12.33 3.18; Zr 1.04 4.90 10.77; Zr 1.97 3.07 7.86; Zr 2.22 11.69 4.64; Zr 11.93 7.12 5.10; Zr 4.53 10.42 6.60; Zr 5.80 9.68 1.59; Zr 7.10 3.02 4.13; Zr 3.47 0.19 8.11; Zr 11.28 9.80 10.09; Zr 9.51 8.14 3.17; Zr 8.08 11.27 6.23; Zr 2.50 9.65 9.37; Zr 8.09 1.87 7.00; Zr 1.65 5.30 2.45; Zr 7.62 3.42 9.82; Zr 2.79 9.72 2.19; Zr 4.45 4.49 9.71; Zr 10.98 3.77 5.95; Zr 4.94 4.24 2.14; Zr 5.24 0.75 5.42; Zr 10.56 2.36 8.92"}, {"lattice": [[11.978, 0.091, -0.13], [0.092, 11.903, -0.103], [-0.129, -0.105, 12.648]], "atoms": "Ru 9.58 9.71 11.97; Ru 3.46 4.11 11.99; Ru 2.72 1.26 0.21; Ru 11.47 10.74 4.84; Ru 8.96 11.20 3.46; Ru 7.48 7.02 3.52; Ru 8.09 6.97 11.66; Ru 11.31 4.22 10.41; Ru 6.81 9.35 5.16; Ru 3.20 1.71 10.19; Ru 10.64 0.63 7.55; Ru 9.39 5.59 3.84; Ru 7.88 0.07 11.18; Ru 5.73 11.89 6.54; Ru 6.31 6.68 5.96; Ru 0.51 11.78 9.84; Ru 0.87 5.04 0.65; Ru 1.45 0.65 6.16; Ru 2.58 8.34 11.43; Ru 6.56 4.76 11.89; Ru 4.88 9.16 9.90; Ru 4.32 4.54 4.17; Ru 11.74 6.14 5.07; Ru 6.46 7.28 1.07; Ru 9.87 0.64 0.69; Ru 2.93 6.87 5.44; Ru 7.30 2.62 9.89; Ru 1.46 2.31 3.75; Ru 2.39 9.17 8.82; Ru 2.78 8.78 3.11; Ru 9.28 7.96 9.56; Ru 3.39 6.51 1.11; Ru 8.50 1.70 5.68; Ru 2.19 4.22 8.96; Ru 8.05 0.60 8.36; Ru 3.63 6.73 9.20; Ru 11.64 4.60 7.60; Ru 6.07 2.43 2.61; Ru 8.10 8.36 7.23; Ru 2.14 10.80 0.99; Ru 10.76 8.41 7.04; Ru 11.09 7.18 2.32; Ru 7.14 4.78 7.78; Ru 10.25 3.85 5.31; Ru 5.13 11.32 12.23; Ru 11.27 6.53 9.18; Ru 6.54 9.67 2.62; Ru 2.37 9.71 5.89; Ru 3.66 2.34 7.56; Ru 10.50 3.52 0.25; Zr 4.49 8.32 7.06; Zr 8.93 10.95 6.22; Zr 9.37 6.08 6.81; Zr 8.86 8.58 1.40; Zr 2.87 10.97 10.88; Zr 0.19 8.66 10.16; Zr 9.44 8.46 4.43; Zr 4.50 10.35 4.65; Zr 1.30 6.90 7.55; Zr 8.77 5.35 1.25; Zr 7.49 11.61 1.12; Zr 0.27 1.49 1.60; Zr 9.51 3.00 7.77; Zr 1.70 5.94 11.00; Zr 8.97 2.19 2.81; Zr 5.11 2.08 12.46; Zr 4.26 0.40 2.17; Zr 0.79 2.04 8.34; Zr 3.88 1.86 5.01; Zr 4.25 5.02 6.87; Zr 6.77 10.15 8.37; Zr 1.77 11.37 3.64; Zr 3.35 11.54 7.66; Zr 2.86 3.37 1.81; Zr 8.06 2.67 -0.11; Zr 6.56 6.93 8.96; Zr 1.92 5.95 3.23; Zr 9.73 10.56 9.42; Zr 5.57 4.84 1.64; Zr 11.18 1.46 4.91; Zr 11.04 10.50 2.20; Zr 0.34 10.35 7.48; Zr 0.56 8.38 4.52; Zr 11.85 11.11 11.98; Zr 4.95 3.98 9.75; Zr 10.15 1.66 10.53; Zr 5.47 0.65 9.74; Zr 6.90 9.36 11.47; Zr 6.32 2.44 7.18; Zr 11.48 4.29 2.78; Zr 1.39 3.95 5.82; Zr 6.67 0.53 4.25; Zr 1.10 2.72 11.47; Zr 4.41 9.21 0.93; Zr 4.82 6.74 11.57; Zr 1.17 8.16 1.03; Zr 8.77 4.87 10.23; Zr 7.02 4.32 4.66; Zr 10.72 6.67 12.08; Zr 4.92 7.26 3.61"}, {"lattice": [[11.973, 0.045, 0.135], [0.049, 12.454, 0.107], [0.139, 0.109, 12.218]], "atoms": "Ru 0.20 10.66 11.88; Ru 4.54 6.17 10.49; Ru 2.67 5.09 0.16; Ru 7.32 10.24 8.57; Ru 7.51 12.01 0.28; Ru 10.25 11.61 4.96; Ru 6.47 7.26 5.32; Ru 4.71 3.64 6.44; Ru 0.20 5.50 7.91; Ru 4.67 1.39 7.83; Ru 4.64 0.75 10.48; Ru 8.20 8.03 10.53; Ru 7.01 5.89 9.31; Ru 1.89 10.84 7.44; Ru 0.47 4.30 10.48; Ru 7.23 9.29 0.91; Ru 10.98 6.36 2.75; Ru 1.08 2.33 3.76; Ru 6.48 10.35 3.97; Ru 3.55 5.94 4.83; Ru 11.61 11.07 2.68; Ru 11.93 0.25 7.10; Ru 1.60 9.49 4.41; Ru 10.48 8.88 4.10; Ru 8.32 5.32 11.46; Ru 7.99 3.44 9.53; Ru 6.51 11.92 6.43; Ru 8.57 3.25 4.48; Ru 9.66 1.81 8.22; Ru 2.10 7.30 2.30; Ru 9.13 1.13 10.67; Ru 9.96 9.45 8.66; Ru 4.78 8.58 1.60; Ru 3.54 3.28 4.04; Ru 7.28 4.96 6.88; Ru 3.22 0.50 3.38; Ru 3.78 12.45 0.62; Ru 6.20 2.68 2.59; Ru 2.19 0.65 8.85; Ru 5.55 4.41 12.26; Ru 0.62 3.16 0.84; Ru 2.76 3.46 8.38; Ru 0.35 1.38 11.07; Ru 10.66 7.27 6.89; Ru 10.98 8.62 11.30; Ru 10.64 1.08 3.04; Ru 3.13 8.76 9.46; Ru 8.57 1.91 1.69; Ru 11.39 4.72 5.26; Ru 5.60 9.22 6.63; Zr 6.91 0.42 9.33; Zr 0.60 8.69 9.17; Zr 1.57 4.73 2.90; Zr 11.47 11.87 9.63; Zr 9.22 6.18 4.81; Zr 5.25 1.45 4.90; Zr 9.13 11.92 7.43; Zr 2.92 8.54 6.87; Zr 11.55 9.88 6.53; Zr 8.95 10.51 10.94; Zr 9.76 4.50 7.51; Zr 2.43 1.37 6.35; Zr 5.65 8.41 9.26; Zr 2.75 10.42 2.03; Zr 1.90 4.47 6.12; Zr 8.90 10.47 2.43; Zr 5.77 12.13 2.25; Zr 7.43 2.34 6.84; Zr 8.34 9.59 5.53; Zr 4.42 5.71 2.06; Zr 4.88 6.12 7.31; Zr 10.40 6.39 9.92; Zr 5.58 10.69 11.52; Zr 6.13 4.63 4.52; Zr 10.77 2.07 5.61; Zr 1.19 0.63 1.28; Zr 7.73 4.57 1.74; Zr 10.29 0.17 0.50; Zr 6.32 7.07 12.07; Zr 7.16 7.73 3.01; Zr 0.92 12.11 4.49; Zr 3.93 11.11 5.20; Zr 3.71 2.60 1.61; Zr 5.43 3.60 9.33; Zr 4.13 8.26 4.09; Zr 0.61 7.10 4.81; Zr 8.14 7.49 7.69; Zr 10.13 3.39 11.61; Zr 0.17 2.58 8.52; Zr 3.04 7.96 12.02; Zr 4.41 11.24 8.34; Zr 10.66 3.69 2.69; Zr 2.69 2.60 10.89; Zr 2.37 11.35 10.82; Zr 8.08 0.44 4.23; Zr 2.29 5.92 9.44; Zr 9.28 7.31 0.74; Zr 12.02 8.71 1.87; Zr 0.11 5.89 0.21; Zr 6.75 2.19 11.97"}], "run_times": ["r²SCAN relaxations of a host's cell, and its pressures in PBEsol and RPBE, in the DFT code (100 atoms): 64 s on one H100.", "r²SCAN relaxations of a host's cell, and its pressures in PBEsol and RPBE, in the DFT code, 3 runs (100 atoms): 47 to 57 s each on one H200.", "a search for open vacancies on the learned potential PET-MAD-S 1.6, 3 runs (100 atoms): 1,302 to 1,972 s each on 8 vCPUs (AMD EPYC, Intel Xeon).", "a search for paths on the learned potential PET-MAD-S 1.6, 3 runs (99 atoms): 1,566 to 2,296 s each on 4 vCPUs (AMD EPYC, Intel Xeon).", "r²SCAN relaxations and elastic bands in the DFT code, for a hop into a vacancy, 4 runs (99 atoms): 30 to 54 s each on one H100.", "r²SCAN relaxations and elastic bands in the DFT code, for a hop into a vacancy, 8 runs (99 atoms): 30 to 68 s each on one H200.", "searches for lower electronic states, and single points in r²SCAN, PBEsol and RPBE, in the DFT code, 2 runs (100 atoms): 42 to 43 s each on one H200.", "searches for lower electronic states, and single points in r²SCAN, PBEsol and RPBE, in the DFT code (100 atoms): 48 s on one H100.", "r²SCAN relaxations at two volumes in the DFT code (100 atoms): 16 s on one H200."]}